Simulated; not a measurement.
{"formula": "Ba2Pd4In3Ga", "space_group": "P-4m2", "property": "relaxed structure and formation energy", "method": {"name": "r²SCAN", "program": "dft", "known_error": "On alloys and other crystals with few anions or none in our tests, it missed measured formation enthalpies by 0.05 eV per atom and volumes by 1.5% on average. Its competing phases and elements may have used any of our builds. Put on one zero, their energies agreed within 0.13 meV per atom in nine of ten, but about one magnetic run in fifty ended in another state."}, "notes": ["A learned potential took the relaxation's first steps, and DFT finished it. No distortion of lower symmetry was looked for, except any that an order of spins or orbitals brings, so the crystal may be unstable against one.", "The hull is built from a list of measured and predicted phases of these elements, in the same method. Most of those were relaxed by a learned potential and then loosely by DFT, which in a few left the potential's cell as it was.", "In our tests the cohesive energies of 22 transition metals missed by 0.4 eV per atom on average, and a compound carries its elements' errors in proportion.", "The states at the Fermi level are averaged over about 0.1 eV.", "A label such as Pd1 counts that element's sites, in the structure's order.", "Our list of phases has no other structure of this formula, so none was compared."], "structure": {"cell": {"a": 4.81, "c": 10.374}, "sites": [["Ba", "2g", 0, 0.5, 0.2427], ["Pd", "1a", 0, 0, 0], ["Pd", "1b", 0.5, 0.5, 0], ["Pd", "2g", 0, 0.5, 0.6136], ["In", "1c", 0.5, 0.5, 0.5], ["In", "2g", 0, 0.5, 0.8784], ["Ga", "1d", 0, 0, 0.5]], "relaxed_in": "r²SCAN", "before_relaxation": {"source": "a calculated one from the Alexandria database", "space_group": "P-4m2", "cell": {"a": 4.813, "c": 10.615}, "sites": [["Ba", "2g", 0, 0.5, 0.2433], ["Pd", "1a", 0, 0, 0], ["Pd", "1b", 0.5, 0.5, 0], ["Pd", "2g", 0, 0.5, 0.6168], ["In", "1c", 0.5, 0.5, 0.5], ["In", "2g", 0, 0.5, 0.8773], ["Ga", "1d", 0, 0, 0.5]]}}, "values": {"formation_energy_eV_per_atom": -0.66, "energy_above_hull_meV_per_atom": 59, "cohesive_energy_eV_per_atom": 3.71, "band_gap_eV": 0.0, "states_at_fermi_level_per_eV_per_atom": 0.56, "unenhanced_sommerfeld_coefficient_mJ_per_K2_per_mol_of_atoms": 1.32, "density_g_per_cm3": 7.71, "volume_Å3_per_atom": 24.0, "magnetic_order": "none", "dimensions_of_bonding": 3, "is_polar": false, "nearest_neighbours_Å": {"Pd–Ga": 2.68, "Pd–In": 2.68, "Ba–Pd": 3.48}, "neighbours": {"Ba": "9 Pd (4 at 3.48, 4 at 3.71 and 1 at 3.85 Å), 7 In (2 at 3.59, 4 at 3.63 and 1 at 3.78 Å) and 2 Ga at 3.59 Å", "Pd1 and Pd2": "4 In at 2.72 Å, 4 Pd at 3.40 Å and 4 Ba at 3.48 Å", "Pd3": "3 In (2 at 2.68 and 1 at 2.75 Å), 2 Ga at 2.68 Å and 5 Ba (4 at 3.71 and 1 at 3.85 Å)", "In1": "4 Pd at 2.68 Å, 4 Ga at 3.40 Å and 4 Ba at 3.59 Å", "In2": "5 Pd (4 at 2.72 and 1 at 2.75 Å) and 5 Ba (4 at 3.63 and 1 at 3.78 Å)", "Ga": "4 Pd at 2.68 Å, 4 In at 3.40 Å and 4 Ba at 3.59 Å"}, "lowest_mixture_of_other_formulas": [{"formula": "BaPdIn2", "space_group": "Cmcm", "share_of_atoms": 0.4, "formation_energy_eV_per_atom": -0.685, "structure_is_from": "the Materials Project"}, {"formula": "BaPd3Ga2", "space_group": "Imma", "share_of_atoms": 0.3, "formation_energy_eV_per_atom": -0.776, "structure_is_from": "our own calculations"}, {"formula": "BaPd3In2", "space_group": "P6mm", "share_of_atoms": 0.3, "formation_energy_eV_per_atom": -0.707, "structure_is_from": "our own calculations"}], "energy_above_that_mixture_meV_per_atom": 59}, "notes_on_the_results": {"notes": ["The formation energy is relative to bcc Ba, fcc Pd (ferromagnetic in r²SCAN, unlike the real metal; the moments lower that metal by about 10 meV per Pd atom), tetragonal In and α-Ga.", "No lower state came from starting with parallel spins."]}, "run_times": {"relaxation_and_ground_state": ["The learned potential PET-MAD, first guess at the structure, which DFT may not use (10 atoms): 11 s on 4 vCPUs (AMD EPYC).", "r²SCAN single point, 5 runs (10 atoms): from 18 s (128 k-points, light settings) to 38 s (384 k-points) on 4 vCPUs (AMD EPYC), summing to 2.5 min.", "r²SCAN relaxation (10 atoms, 192 k-points, 5 steps): 13 s on 16 vCPUs (AMD EPYC).", "r²SCAN single point with band energies (10 atoms, 192 k-points, bands at 121 k-points): 19 s on 16 vCPUs (AMD EPYC).", "Together these used 19 vCPU-minutes."]}}